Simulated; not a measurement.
{"material": "Cu₁₀Sn₃ with Ni on 2 of 20 Cu sites and Pb on 2 of 6 Sn sites", "family": "alloyed compounds of solder joints and wire bonds", "design": {"compound": "Cu10Sn3", "pad_additive": "Ni", "pad_percent": 10, "solder_additive": "Pb", "solder_percent": 40}, "formula": "Cu9NiSn2Pb", "started_from": "a measured structure of the plain compound (Brandon et al., Acta Crystallographica B 31, 774, 1975; Crystallography Open Database 2106488)", "space_group_of_that_start": "P6_3", "method": "r²SCAN, at 0 K, with the cell and atoms relaxed and without spin–orbit coupling", "check_against_measurements": {"summary": "For plain compounds the change of volume passed its check against diffraction, where differences between two missed by 1.6 percentage points (root mean square, 106 crystals), or 2.1 for those of Fe and Co (19). So did an additive's effect on it in alloys without Fe or Co, missing by 0.8 in 10 series. The heat was compared with calorimetry on 52 crystals, and on 11 additions, whose effects it missed by 3.7 kJ for each mole of atoms, against a bar of 2.5, and the energy above rivals is unchecked.", "properties": {"change of volume": {"bar": "missed, with an error in an additive's effect of 1.01 percentage points in alloys with Fe or Co, the only ones that missed, against a bar of 1 and 1.7 for predicting no change", "least_change_taken_as_resolved": "2.2 percentage points"}, "heat of reaction": {"bar": "missed, with an error in a change of 11 kJ for each mole of atoms, against a bar of 8 and 27 for predicting no change", "least_change_taken_as_resolved": "11.1 kJ/mol of atoms"}}}, "warnings": "The compound is in the lowest of the ordered structures that were tried, which isn't always the one that is known, and it may form only when hot or under pressure. Most measured compounds of Cu, Ni, Fe and Co give out more heat than is calculated, so a positive heat needn't mean that one doesn't form. The rivals are the elements and a list of binary compounds, calculated in the same way, with no solid solutions or ternary compounds. Phonons aren't tested.", "volume_change_on_forming_from_the_solid_elements_percent": -8.88, "heat_of_formation_kJ_per_mole_of_atoms": 4.4, "energy_above_its_rivals_kJ_per_mole_of_atoms": 9.22, "rivals_lowest_mixture_by_shares_of_the_atoms": {"Cu": 0.615, "Pb": 0.077, "CuSn": 0.154, "NiSn": 0.154}, "largest_move_of_an_atom_on_relaxing_angstrom": 0.37, "largest_strain_of_the_cells_shape_percent": 1.4, "passes_the_test_of_stability": false, "test_of_stability": "On relaxing, no atom moves by over 0.6 Å and the cell's shape strains by at most 12%. The crystal also lies at most 5 kJ for each mole of atoms above its rivals, or, if the compound without additives already lies above its own rivals, at most 5 kJ more than that.", "volume_cubic_angstrom_per_atom": 14.002, "density_g_per_cm3": 9.809, "structure_before_relaxing": {"cell_angstrom": [[7.3255, 0.0, 0.0], [-3.6627, 6.3441, 0.0], [0.0, 0.0, 7.8592]], "symbols": ["Cu", "Cu", "Cu", "Cu", "Cu", "Cu", "Cu", "Cu", "Cu", "Cu", "Cu", "Cu", "Cu", "Ni", "Cu", "Cu", "Ni", "Cu", "Cu", "Cu", "Sn", "Pb", "Sn", "Pb", "Sn", "Sn"], "fractional_positions": [[0.0, 0.0, 0.0], [0.0, 0.0, 0.5], [0.33333, 0.66667, 0.0677], [0.66667, 0.33333, 0.5677], [0.33333, 0.66667, 0.404], [0.66667, 0.33333, 0.904], [0.33333, 0.66667, 0.7327], [0.66667, 0.33333, 0.2327], [0.0179, 0.3528, 0.5622], [0.6651, 0.0179, 0.0622], [0.6472, 0.6651, 0.5622], [0.9821, 0.6472, 0.0622], [0.3349, 0.9821, 0.5622], [0.3528, 0.3349, 0.0622], [0.035, 0.3574, 0.8946], [0.6776, 0.035, 0.3946], [0.6426, 0.6776, 0.8946], [0.965, 0.6426, 0.3946], [0.3224, 0.965, 0.8946], [0.3574, 0.3224, 0.3946], [0.02, 0.32, 0.2277], [0.7, 0.02, 0.7277], [0.68, 0.7, 0.2277], [0.98, 0.68, 0.7277], [0.3, 0.98, 0.2277], [0.32, 0.3, 0.7277]]}, "structure_after_relaxing": {"cell_angstrom": [[7.2686, 0.0446, 0.0374], [-3.5956, 6.2795, -0.0235], [0.0398, -0.0062, 7.9481]], "symbols": ["Cu", "Cu", "Cu", "Cu", "Cu", "Cu", "Cu", "Cu", "Cu", "Cu", "Cu", "Cu", "Cu", "Ni", "Cu", "Cu", "Ni", "Cu", "Cu", "Cu", "Sn", "Pb", "Sn", "Pb", "Sn", "Sn"], "fractional_positions": [[-0.00171, -0.00244, 0.00312], [-0.00359, -0.00394, 0.4533], [0.33291, 0.66717, 0.04867], [0.66968, 0.33154, 0.55302], [0.3291, 0.66935, 0.40256], [0.66767, 0.33689, 0.92327], [0.33455, 0.67345, 0.72661], [0.66356, 0.32568, 0.237], [0.04092, 0.35847, 0.56283], [0.66539, 0.02371, 0.07075], [0.63696, 0.66793, 0.55108], [0.97361, 0.63755, 0.07168], [0.32868, 0.98296, 0.56179], [0.34922, 0.32342, 0.07063], [0.03664, 0.36082, 0.89967], [0.66583, 0.01903, 0.39351], [0.64259, 0.67329, 0.89941], [0.9682, 0.63758, 0.39335], [0.33342, 0.97993, 0.89845], [0.35377, 0.32626, 0.40592], [0.02593, 0.31583, 0.23039], [0.7193, 0.02523, 0.73348], [0.66524, 0.68673, 0.22066], [0.97085, 0.69125, 0.73298], [0.29127, 0.9783, 0.22846], [0.34003, 0.31402, 0.74319]]}, "additives_sites": "One ordered arrangement, the lowest that the learned potential PET-MAD found on relaxing candidates. It also gave the starting volume.", "run_times": ["search of arrangements with the learned potential PET-MAD (26 atoms): 104 s on 16 vCPUs (AMD EPYC).", "r²SCAN relaxation of the cell (26 atoms): 3,711 s on 16 vCPUs (Intel Xeon).", "r²SCAN relaxation of the cell (26 atoms): 1,329 s on 60 vCPUs (Intel Xeon).", "r²SCAN bands in the DFT code (26 atoms): 211 s on 60 vCPUs (Intel Xeon)."]}